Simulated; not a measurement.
{"formula": "InAl2SnSe6", "space_group": "C2/c", "property": "Mössbauer parameters", "of": {"nucleus": "119Sn"}, "method": {"name": "r²SCAN+rVV10", "program": "dft", "known_error": "In our tests its isomer shifts missed 27 measured ones by 0.12 mm/s on average, and its splittings were typically a quarter off, and too large for tin(II)."}, "notes": ["The parameters are for atoms at rest. Velocities are for the γ ray of 23.87 keV. The splitting has the sign of eQVzz, for the excited level's tabulated quadrupole moment Q of −132 mb (Stone, IAEA, INDC(NDS)-0833, 2021).", "The isomer shift is against CaSnO₃ or SnO₂, from the density at the nucleus by a straight line that is fitted to the measured shifts of 27 sites. How well it ranks similar crystals hasn't been tested.", "Spin–orbit coupling is left out, which can move the gradients at and beside In and Sn. In our tests it moved some heavy elements' by next to nothing, and Bi's in Bi₂Se₃ by over half."], "structure": {"cell": {"a": 12.812, "b": 12.027, "c": 6.751, "beta": 102.54}, "sites": [["In", "4e", 0, 0.2253, 0.25], ["Al", "8f", 0.1863, 0.0876, 0.7992], ["Sn", "4e", 0, 0.6018, 0.25], ["Se", "8f", 0.1207, 0.4084, 0.1448], ["Se", "8f", 0.1348, 0.2537, 0.6132], ["Se", "8f", 0.1334, 0.0785, 0.1156]], "relaxed_in": "r²SCAN+rVV10", "starting_structure": "a calculated one from the Alexandria database"}, "values": {"sites": {"Sn": {"isomer_shift_mm_per_s": 2.72, "quadrupole_splitting_mm_per_s": 0.26, "Vzz_1e21_V_per_m2": -3.09, "asymmetry": 0.16, "Vzz_axis": "towards a neighbouring Se"}}}, "ground_state": {"method": "r²SCAN+rVV10", "program": "dft", "energy_above_hull_meV_per_atom": 81, "magnetic_order": "none"}, "notes_on_the_results": {"notes": ["By Löwdin's projections, Sn's valence shell holds 1.59 s and 1.87 p electrons, of which the p orbital along the axis of Vzz holds 0.63 electrons, and the two across it 0.62 each on average. These counts move charge from anions to cations, so they compare only between sites with like neighbours, and to about 0.03 electron. In our tests an imbalance of under 0.2 electron followed the gradient poorly. In a few test crystals an s electron was worth about +3.6 mm/s of shift, and a p electron −0.4."]}, "run_times": {"this_property": ["r²SCAN+rVV10 single point with electric field gradients, 2 runs (20 atoms): 19 s (196 k-points) and 36 s (405 k-points) on 16 vCPUs (AMD EPYC).", "r²SCAN+rVV10 single point (20 atoms, 196 k-points): 25 s on 16 vCPUs (AMD EPYC).", "Together these used 21 vCPU-minutes."]}}